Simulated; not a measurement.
{"formula": "La6ScMg", "space_group": "P4/mmm", "property": "magnetic ground state among collinear orders", "method": {"name": "r²SCAN", "program": "dft", "known_error": "On metals with no moment on V to Ni or in an f shell in our tests, it told rightly whether a magnet has a net moment or is an antiferromagnet in 4 of 7, gave moments to 7 of 18 that have no magnetic order, and made weak magnets' moments several times too large. Its competing phases and elements may have used any of our builds. Put on one zero, their energies agreed within 0.13 meV per atom in nine of ten, but about one magnetic run in fifty ended in another state."}, "notes": ["The moments are spins alone, and a site's is that within a sphere whose radius is about 0.4 of its atom's shortest bond.", "A label such as La2 counts that element's sites, in the structure's order."], "caution": "Some of these results are doubtful; see the notes after them.", "values": {"magnetic_order": "antiferromagnetic", "kind_of_order_is_decided_in_this_method": true, "net_moment_μB_per_formula_unit": 0.0, "site_moments_μB": {"La2": [0.47, -0.47]}, "list_of_orders": [{"order": "the ground state's order (spins opposed in all of the La2–La2 pairs at 5.13 Å and all at 10.29 Å)", "energy_meV_per_magnetic_atom": -67}, {"order": "spins opposed in none of the La2–La2 pairs at 5.13 Å and all at 10.29 Å", "energy_meV_per_magnetic_atom": -28}, {"order": "no moments", "energy_meV_per_magnetic_atom": 0}]}, "structure": {"cell": {"a": 5.164, "c": 10.366}, "sites": [["La", "1a", 0, 0, 0], ["La", "1b", 0, 0, 0.5], ["La", "4i", 0, 0.5, 0.2477], ["Sc", "1c", 0.5, 0.5, 0], ["Mg", "1d", 0.5, 0.5, 0.5]], "relaxed_in": "r²SCAN", "starting_structure": "a calculated one from the Alexandria database"}, "ground_state": {"method": "r²SCAN", "program": "dft", "energy_above_hull_meV_per_atom": 40}, "notes_on_the_results": {"notes": ["By their coarse meshes of k-points, the list's energies can be several meV off.", "Spins are opposed in all of the La2–La2 pairs at 5.16 Å and in none at 7.30 Å. The spins form alternating (111) layers, 3.4 Å apart. Only some starts reach its moments, and DFT often gives such a metal moments that the real one lacks, so this one's may not be real.", "This is the lowest state found from nine collinear starts. The list's distances and energies, per magnetic atom, are from rougher runs with fewer k-points, on the structure relaxed from parallel spins. With the two compared states relaxed and with the full k-points, this state lies 80 meV per magnetic atom below the state without moments. The atoms that count as magnetic here are 1/6 of the La."]}}